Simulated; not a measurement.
{"material": "amorphous Zr₆₄Si₃₆", "nominal_atomic_percent": {"Si": 36.0, "Zr": 64.0}, "how_its_cells_were_made": "The learned potential PET-MAD-S 1.6 cooled 6 melts of about 100 atoms (starting temperature 2600 to 2800 K) at 28 to 31 K/ps, with its pressure corrected to DFT's, to 45% of their starting temperature, and then to 300 K in a few ps. VASP, in r²SCAN at one k-point, without spin, then relaxed each glass's atoms and volume at 0 K. So fast a quench leaves more disorder than a real glass has, and the composition may really crystallise or unmix.", "cell": "Number 3 of 6. One cell's values scatter about the glass's.", "atoms_in_the_cell": {"Si": 36, "Zr": 64}, "structure": {"method": "A learned potential's quench, relaxed in r²SCAN by VASP.", "cubic_cell_side_angstrom": 12.532, "positions_angstrom": {"Si": [[4.59, 8.31, 0.11], [11.82, 0.75, 2.88], [1.99, 10.41, 9.89], [8.83, 4.56, 9.35], [3.26, 6.8, 3.67], [5.25, 3.75, 0.98], [0.13, 3.85, 7.72], [2.44, 2.07, 4.41], [11.64, 1.39, 7.28], [5.09, 8.15, 8.48], [9.13, 2.24, 12.51], [8.98, 1.06, 7.45], [2.45, 3.99, 12.07], [5.61, 11.63, 11.04], [1.44, 9.66, 2.05], [8.77, 10.13, 9.85], [10.85, 11.21, 10.51], [2.12, 10.53, 4.38], [4.55, 12.1, 1.98], [7.92, 6.12, 3.69], [11.61, 9.67, 5.75], [10.05, 8.44, 7.14], [10.93, 7.56, 11.57], [0.75, 7.35, 11.34], [7.81, 1.71, 3.23], [1.48, 0.22, 12.05], [4.82, 1.08, 7.8], [7.15, 6.31, 11.86], [1.8, 7.43, 7.45], [10.2, 5.73, 2.21], [10.34, 4.92, 4.7], [8.8, 9.86, 2.72], [5.85, 1.35, 10.43], [11.4, 3.06, 12.05], [6.07, 7.08, 6.59], [6.1, 10.76, 6.03]], "Zr": [[11.87, 6.35, 6.68], [4.98, 2.06, 3.19], [6.8, 0.95, 5.77], [10.14, 2.07, 9.77], [6.61, 1.05, 0.81], [4.04, 5.7, 7.7], [6.89, 8.52, 4.3], [4.48, 5.69, 11.62], [8.98, 10.67, 5.35], [2.33, 7.28, 1.05], [5.56, 6.46, 1.88], [5.4, 5.43, 4.66], [11.41, 5.29, 9.76], [12.39, 2.89, 4.95], [3.03, 4.37, 2.42], [7.76, 4.14, 1.82], [4.58, 3.04, 6.03], [3.08, 8.1, 10.15], [2.12, 5.08, 5.78], [6.69, 11.67, 3.54], [1.86, 12.38, 2.34], [0.92, 2.49, 1.38], [9.95, 0.96, 4.87], [9.13, 7.37, 9.66], [10.42, 11.24, 7.8], [6.49, 5.96, 9.2], [3.79, 1.63, 12.53], [10.48, 3.03, 2.32], [2.08, 1.93, 7.38], [9.22, 12.43, 1.86], [0.35, 10.06, 12.09], [8.57, 6.18, 6.53], [0.16, 5.52, 3.39], [7.45, 9.1, 7.63], [0.93, 2.47, 10.42], [0.28, 12.33, 9.23], [7.82, 3.63, 4.98], [8.42, 7.51, 1.33], [8.29, 12.49, 11.19], [7.08, 12.0, 8.57], [1.01, 8.14, 4.41], [1.54, 10.15, 7.17], [0.24, 12.28, 5.41], [1.69, 5.39, 9.5], [4.38, 10.67, 8.38], [9.62, 5.07, 12.11], [3.8, 12.32, 5.36], [3.26, 0.33, 9.85], [7.02, 2.8, 8.26], [11.41, 0.44, 0.01], [6.46, 8.95, 10.74], [6.98, 3.53, 11.3], [3.43, 10.68, 12.33], [4.07, 3.26, 9.61], [11.52, 10.57, 2.96], [9.69, 9.9, 0.0], [0.12, 5.21, 0.31], [4.01, 8.73, 5.9], [4.08, 9.42, 2.76], [10.19, 7.79, 4.2], [10.01, 3.57, 7.1], [12.19, 8.69, 9.22], [6.57, 10.29, 0.94], [11.86, 7.86, 1.58]]}}, "density": {"method": "The volume that VASP's r²SCAN gave after the learned potential's quench.", "known_error": "Against 31 measured amorphous metals it was 3% high on average, and its root-mean-square error in a change was 9%.", "g_per_cm3": 5.78}, "resistivity": {"method": "Calculated by the Kubo–Greenwood formula, in r²SCAN without spin, by our plane-wave PAW DFT code, at 500 eV on a shifted 3×3×3 mesh. The formula's delta function is broadened to a half-width of 0.1 eV at 1/e of its height. The conductivity is averaged over the axes. The structure is VASP's relaxed one, with no thermal motion, so the temperature enters only by the Fermi function. Spin–orbit coupling, localisation beyond the cell, and a real sample's impurities, voids and surfaces are left out.", "known_error": "It narrowly missed our bar on 93 measured amorphous metals with under 40% of Mn, Fe and Co. It was about 10% low on average, and the root-mean-square error of the logarithm was 26% (32% among films), against 53% for one constant. By a split made afterwards, the 71 that are based on transition metals give 21% against 28%, with 83% of clearly different pairs in the right order, where our bar is 85%. All ten that measure over 300 µΩ cm came out at 0.4 to 0.7 of that. Only one of the 93 held nitrogen, and none was a boride or phosphide of an early transition metal.", "at_300_k_microohm_cm": 212.0, "at_other_broadenings_microohm_cm": {"0.05 eV": 213.0, "0.2 eV": 204.0, "0.4 eV": 196.0}, "notes_on_the_results": {"cautions": ["The ten checked alloys that were calculated at over 200 µΩ cm came out at 0.5 to 1.4 of their measured values, and mostly too low."]}}, "density_of_states": {"method": "Our sums over the same levels, in r²SCAN without spin, by our plane-wave PAW DFT code, each broadened by exp(−x²/s²) with s = 0.15 eV, and counting both spins.", "known_error": "It wasn't checked against measurements. A measured Sommerfeld coefficient is larger than the bare one, by the electrons' coupling to vibrations and spins.", "at_the_fermi_level_per_ev_and_atom": 0.69}, "run_times": ["r²SCAN ground state and Kubo–Greenwood sums in our DFT code (100 atoms): 192 s on 16 vCPUs (AMD EPYC)."]}